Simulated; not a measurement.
{"formula": "Cr5As4", "space_group": "I4/m", "property": "magnetocrystalline anisotropy and orbital moments", "method": {"name": "r²SCAN with spin–orbit coupling, in the projected form, by second variation, summed by tetrahedra, without the spins' canting", "program": "dft", "known_error": "On 20 ferromagnetic metals in our tests, given their measured structures and orders, it had the measured easy direction for 16 and the anisotropy constant within a factor of two for 10, but another order can reverse its sign. r²SCAN has no unique form for spins that can tilt. On 60 random magnets with small cells, in the DFT code but with smearing, older PAW data and coarser k-meshes, the spin–orbit part in its multicollinear form, which we trust less, differed from the projected form's by a median of 21%, and had the other sign for 6."}, "notes": ["The anisotropy is for 0 K, and includes the dipolar energy. We haven't tested the orbital moments against measurements.", "The remaining notes are on the crystal's structure and ground state.", "r²SCAN puts the magnetic metals Cr, Fe and Co too low in energy beside many of their compounds, so one that has been made can seem unstable, most of all where that element is among its competing phases.", "r²SCAN can give a metal moments that are too large, or that the real one lacks, and can choose the wrong order.", "r²SCAN's large moments on Cr made several metals' volumes over 5% too large in our tests."], "structure": {"cell": {"a": 9.278, "c": 3.515}, "sites": [["Cr", "2a", 0, 0, 0], ["Cr", "8h", 0.3069, 0.3851, 0], ["As", "8h", 0.063, 0.272, 0]], "relaxed_in": "r²SCAN", "starting_structure": "a calculated one, made by putting other elements into a structure from the Materials Project or the Crystallography Open Database and relaxing it with the learned potential PET-OMat"}, "values": {"anisotropy_constant_MJ_per_m3": 0.41, "anisotropy_energy_meV_per_magnetic_atom": 0.077, "easy_axis": "c", "direction_is_clear_of_the_k_point_error": true, "orbital_moments_μB": {"spins along c": {"Cr1": -0.006, "Cr2": -0.009, "As": 0.002}, "spins along a": {"Cr1": -0.007, "Cr2": -0.011, "As": 0.003}}}, "ground_state": {"method": "r²SCAN", "program": "dft", "energy_above_hull_meV_per_atom": 86, "magnetic_order": "antiferromagnetic"}, "notes_on_the_results": {"notes": ["In the calculated order, spins are opposed in all of the Cr1–Cr2 pairs at 2.73 Å and in none of the Cr2–Cr2 pairs at 2.95 Å. An element's sites are numbered as they come in the structure. The real crystal's pattern can be another.", "Spin–orbit coupling is added to the collinear state by second variation. In r²SCAN the spin moments within atomic spheres are Cr1 ±2.75, Cr2 ±2.77, As ±0.08 μB.", "The easy axis is c. Spins at right angles to it, along a, cost 0.077 meV per magnetic atom more, so K = 0.41 MJ/m³, to within about 0.01 from the k-points and how they are summed.", "In meV per magnetic atom, the energy along a less that along c is made of +0.079 from spin–orbit coupling in second variation with smearing, +0.001 from removing the smearing and −0.004 from the dipolar fields between the atoms (without a sample's shape). Half the change in each element's spin–orbit energy is Cr +0.001, As +0.078. That splits what two elements cause together equally between them, and would add up to the first part if second order were exact.", "Orbital moments are means over a site's atoms, projected on orthogonalised (Löwdin) atomic orbitals, in second variation, and positive where parallel to the atom's spin.", "The dipolar part is summed over the spin density of the run without spin–orbit coupling. It leaves out each atom's field on itself, taking an atom to be all the points that lie nearest to it.", "In its projected form, r²SCAN sees the spin density only along the direction that is being tested, so a tilt of the spins away from that direction has no exchange field. Symmetry lets the spins cant when they lie along some of these directions. The projected form leaves out the energy of that canting, which can exceed the whole anisotropy, and reverse its sign.", "The finest k-mesh has 1,296 points. The directions' energies are summed on it by tetrahedra, which have no smearing but converge more slowly with the k-mesh. The density, the spin and orbital moments and the elements' shares have a Gaussian smearing of 0.1 eV. The PAW data and the cutoff, of 528 eV, are the defaults of the DFT code."]}, "run_times": {"this_property": ["r²SCAN single point (18 atoms, 162 k-points, spin-polarised): 36 s on 8 vCPUs (Intel Xeon).", "NumPy and SciPy, dipolar sum over the spin density: 7 s on 8 vCPUs (Intel Xeon).", "r²SCAN single point with force-theorem magnetic anisotropy, continued from the converged state (18 atoms, 162 k-points, 1,296-point k-mesh for the non-self-consistent bands, spin-polarised): 9.7 min on 8 vCPUs (Intel Xeon).", "Together these used 83 vCPU-minutes."]}}